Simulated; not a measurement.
{"formula": "U2Fe12P7", "space_group": "P-6", "property": "plasma frequency and Fermi velocity", "method": {"name": "r²SCAN", "program": "The DFT code and BoltzTraP2 26.3.1", "known_error": "In our tests on 28 metals, its plasma frequencies missed the measured ones by 13% in the median and were mostly too high, most of all in the magnets Fe and FeSn, at 1.7 and 2.6 times the measured."}, "notes": ["BoltzTraP2 interpolated the bands from 741 irreducible k-points. The sums over the Fermi surface are at 300 K, without spin–orbit coupling. The plasma frequency is Drude's, unscreened. All electrons are taken to have one mean free path λ, which isn't calculated. Correlations that make electrons heavier are left out.", "In reality an actinide's 5f bands are much changed by spin–orbit coupling and by correlation, which are left out, so these figures are only a rough guide wherever those bands reach the Fermi level.", "These are the figures of the magnetic order that is given, and can change much with that order.", "The remaining notes are on the crystal's structure and ground state.", "r²SCAN puts the magnetic metals Cr, Fe and Co too low in energy beside many of their compounds, so one that has been made can seem unstable, most of all where that element is among its competing phases.", "A partly filled 5f shell has several states in r²SCAN, and a calculation can end in one that is up to 0.1 eV per atom above the lowest, with another gap and another ranking of the magnetic orders. In our tests, r²SCAN's volumes for metals with moments on uranium ran from 4% too small to 7% too large.", "DFT can miss strong correlation in the 5f bands of uranium, so the real states at the Fermi level may be quite different.", "r²SCAN can give a metal moments that are too large, or that the real one lacks, and can choose the wrong order."], "caution": "The crystal's structure or ground state is in some doubt; see the notes after the results.", "values": {"plasma_frequency_eV": 0.98, "rms_fermi_velocity_1e5_m_per_s": 1.15, "resistivity_times_mean_free_path_1e-16_ohm_m2": 70.7, "lowest_plasma_frequency_eV": 0.49, "highest_plasma_frequency_eV": 1.54, "resistivity_times_mean_free_path_along_best_axis_1e-16_ohm_m2": 31.4, "resistivity_times_mean_free_path_along_worst_axis_1e-16_ohm_m2": 188, "spin_polarisation_of_current_percent": 28}, "structure": {"cell": {"a": 8.986, "c": 3.639}, "sites": [["U", "1a", 0, 0, 0], ["U", "1d", "1/3", "2/3", 0.5], ["Fe", "3j", 0.0992, 0.4, 0], ["Fe", "3j", 0.3907, 0.2077, 0], ["Fe", "3k", 0.0496, 0.7735, 0.5], ["Fe", "3k", 0.5475, 0.1131, 0.5], ["P", "1e", "2/3", "1/3", 0], ["P", "3j", 0.0732, 0.6377, 0], ["P", "3k", 0.2667, 0.0439, 0.5]], "relaxed_in": "r²SCAN", "starting_structure": "a calculated one from the Materials Project"}, "ground_state": {"method": "r²SCAN", "program": "dft", "energy_above_hull_meV_per_atom": 13, "magnetic_order": "ferrimagnetic", "kind_of_order_is_decided_in_this_method": false}, "notes_on_the_results": {"notes": ["The plasma frequency is 0.49 eV in the ab plane and 1.54 along c, with a root mean square of 0.98.", "The resistivity times λ is 188 × 10⁻¹⁶ Ω m² in the ab plane and 31.4 along c, with a harmonic mean of 70.7.", "The mean plasma frequency is 0.78 eV for the majority spin and 0.59 eV for the minority spin, which add in squares. In these sums the two spins have 0.28 and 0.05 states per eV and atom, with root-mean-square velocities of 1.00 and 1.81 × 10⁵ m/s. With one relaxation time, the current's spin polarisation is 28%, in favour of the majority spin.", "The remaining notes are on the crystal's structure and ground state.", "The ground state's moments on uranium are the spins alone, without the orbital moments that spin–orbit coupling brings. The real moments on uranium, and their order, may be quite different, and in many such metals they vanish.", "The magnetic order is undecided, since the lowest states are too close to rank with confidence."]}, "run_times": {"this_property": ["r²SCAN single point with band energies, 9 runs (21 atoms, 504 k-points, spin-polarised): from 1.9 min (bands at 42 k-points) to 4.4 min (bands at 320 k-points) on 16 vCPUs (AMD EPYC), summing to 29 min.", "BoltzTraP2, band interpolation and Boltzmann transport, 4 runs (21 atoms): from 7 s (21 bands, 42 irreducible k-points) to 11 s (22 bands, 741 irreducible k-points) on 4 vCPUs (AMD EPYC), summing to 34 s.", "Together these used 7.8 vCPU-hours."]}}